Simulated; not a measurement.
{"formula": "Sc6BiSb3As2", "space_group": "C2/m", "property": "band gap", "method": {"name": "HSE06, without phonons or spin–orbit coupling, but for the values that name the coupling", "program": "dft", "known_error": "In our tests HSE06 closed several narrow gaps, of up to 0.3 eV, and an optical one of 0.75 eV. A zero can also be false where the real crystal has a lower symmetry."}, "values": {"band_gap_eV": 0.0, "band_gap_with_spin_orbit_eV": 0.0}, "structure": {"cell": {"a": 17.773, "b": 4.061, "c": 8.202, "beta": 103.38}, "sites": [["Sc", "4i", 0.1723, 0, 0.5732], ["Sc", "4i", 0.1717, 0, 0.1012], ["Sc", "4i", 0.4918, 0, 0.7405], ["Bi", "2a", 0, 0, 0], ["Sb", "2c", 0, 0, 0.5], ["Sb", "4i", 0.3371, 0, 0.1682], ["As", "4i", 0.3313, 0, 0.6638]], "relaxed_in": "r²SCAN", "starting_structure": "a calculated one from the Alexandria database"}, "ground_state": {"method": "r²SCAN", "program": "dft", "energy_above_hull_meV_per_atom": 32, "band_gap_eV": 0.0, "band_gap_with_spin_orbit_eV": 0.0, "magnetic_order": "none"}, "notes_on_the_results": {"notes": ["When HSE06 is made self-consistent with spin–orbit coupling, there is still no gap."]}, "run_times": {"this_property": ["HSE06 single point with band energies (12 atoms, 80 k-points, bands at 4 k-points): 41 s on 16 vCPUs (AMD EPYC).", "r²SCAN+SOC single point with band energies (12 atoms, 96 k-points, with a search for the band edges over many further k-points): 24 s on 16 vCPUs (AMD EPYC).", "HSE06+SOC single point with band energies (12 atoms, 80 k-points, bands at 1 k-point): 4.0 min on 32 vCPUs (AMD EPYC).", "Together these used 2.4 vCPU-hours."]}}